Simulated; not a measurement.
{"formula": "Cu13Fe2Ge2S16", "space_group": "P-43m", "property": "magnetic ground state among collinear orders", "method": {"name": "r²SCAN", "program": "dft", "known_error": "On metals of V to Ni other than oxides and halides in our tests, it told rightly whether a magnet has a net moment or is an antiferromagnet in 82 of 96, made strong magnets' net moments 14% too large on average, and gave moments to 13 of 22 that have no magnetic order. Its competing phases and elements may have used any of our builds. Put on one zero, their energies agreed within 0.13 meV per atom in nine of ten, but about one magnetic run in fifty ended in another state."}, "notes": ["The moments are spins alone, and a site's is that within a sphere whose radius is about 0.4 of its atom's shortest bond.", "A label such as Cu2 counts that element's sites, in the structure's order.", "The polarisation is averaged over about 0.1 eV.", "Moments that are too large can reverse the polarisation's sign, as they do in iron.", "In our tests r²SCAN made most magnetic metals' net moments too large, a few by over half. A weak moment can be several times too large, and even a large one may not be real."], "caution": "Some of these results are doubtful; see the notes after them.", "values": {"magnetic_order": "ferromagnetic", "kind_of_order_is_decided_in_this_method": true, "net_moment_μB_per_formula_unit": 5.04, "magnetisation_T": 0.1, "site_moments_μB": {"Cu2": -0.03, "Cu3": -0.1, "Cu4": -0.11, "Cu5": -0.13, "Fe": 3.25, "S2": -0.06, "S3": -0.06}, "spin_polarisation_at_fermi_level_percent": 59, "list_of_orders": [{"order": "parallel spins", "energy_meV_per_magnetic_atom": 0}, {"order": "spins opposed in none of the Fe–Fe pairs at 7.34 Å and 1/3 at 7.42 Å", "energy_meV_per_magnetic_atom": 35}, {"order": "spins opposed in 2/3 of the Fe–Fe pairs at 7.34 Å and 1/3 at 7.42 Å", "energy_meV_per_magnetic_atom": 64}, {"order": "spins opposed in none of the Fe–Fe pairs at 7.34 Å and 2/3 at 7.42 Å", "energy_meV_per_magnetic_atom": 66}]}, "structure": {"cell": {"a": 10.497}, "sites": [["Cu", "1a", 0, 0, 0], ["Cu", "1b", 0.5, 0.5, 0.5], ["Cu", "6f", 0.2507, 0, 0], ["Cu", "6g", 0.2442, 0.5, 0.5], ["Cu", "12h", 0.2554, 0.5, 0], ["Fe", "4e", 0.2528, 0.2528, 0.2528], ["Ge", "4e", 0.7546, 0.7546, 0.7546], ["S", "4e", 0.1287, 0.1287, 0.1287], ["S", "4e", 0.6284, 0.6284, 0.6284], ["S", "12i", 0.1253, 0.1253, 0.6241], ["S", "12i", 0.3733, 0.3733, 0.1263]], "relaxed_in": "r²SCAN", "starting_structure": "a calculated one from the Materials Project"}, "ground_state": {"method": "r²SCAN", "program": "dft", "energy_above_hull_meV_per_atom": 31}, "notes_on_the_results": {"notes": ["By their coarse meshes of k-points, the list's energies can be several meV off.", "This is the lowest state found from 11 collinear starts. The list's distances and energies, per Fe, are from rougher runs with fewer k-points, on the structure relaxed from parallel spins. With the two compared states relaxed and with the full k-points, the best other state of short period (spins opposed in 2/3 of the pairs at 7.34 Å and 2/3 at 7.42 Å) lies 92 meV per Fe higher. An order that turns over less often, as with two layers up and two down, or unevenly, as with one spin in four, lies closer to parallel spins, at +39 meV per Fe with the full k-points, but isn't counted as the best other state. At least one more order whose period is longer than the shortest in its direction lies closer too, and isn't counted either. The list leaves out further states, from +88 up.", "The minority spin has a gap of 0.53 eV, with the Fermi level within 0.05 eV of its lower edge."]}}